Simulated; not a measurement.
{"formula": "Ca(VO)2(PO4)2", "space_group": "Fdd2", "property": "surface energy and band edges", "of": {"face": "(1 1 0)", "terminations": ["half a plane of O, with half a plane of Ca2V2 at 0.82 Å, half a plane of O at 1.56 Å and 4 O at 2.03 Å beneath it as cut", "half a plane of O, with half a plane of Ca2V2 at 0.82 Å, half a plane of O at 1.56 Å and 4 O at 2.03 Å beneath it as cut"]}, "method": {"name": "r²SCAN+U (U = 1 eV on V) on a slab", "program": "dft"}, "notes": ["The cut isn't flat, but goes round some atoms.", "The cut breaks 11.3 Ca–O (2.37 to 2.67 Å) and 8.5 V–O (1.63 to 2.03 Å) bonds per nm², for the two new faces together.", "The slab's two sides end in the same planes, but their atoms may lie differently, so its energy and stress are their means, and any pair of numbers has one for each.", "With a U, the d or f electrons at a face may have several states, and no other was sought.", "The slab is bare and stoichiometric. A learned potential (PET-OMat) chose its cut.", "The remaining notes are on the crystal's structure and ground state.", "r²SCAN+U can choose the wrong magnetic order, or give one to a crystal that really has none.", "A U can give moments to a compound with one d electron that really has none, as it does the metal SrVO₃, and VO₂, whose ions really pair."], "caution": "Some of these results are doubtful; see the notes after them.", "values": {"mean_surface_energy_J_per_m2": null, "ionisation_energy_eV": null, "electron_affinity_eV": null}, "structure": {"cell": {"a": 11.671, "b": 15.824, "c": 7.207}, "sites": [["Ca", "8a", 0, 0, 0], ["V", "16b", 0.1112, 0.1186, 0.6063], ["P", "16b", 0.0004, 0.2077, 0.9951], ["O", "16b", 0.0006, 0.0831, 0.493], ["O", "16b", 0.0116, 0.1481, 0.8286], ["O", "16b", 0.0137, 0.3493, 0.6661], ["O", "16b", 0.1049, 0.2338, 0.4774], ["O", "16b", 0.108, 0.264, 0.012]], "relaxed_in": "r²SCAN+U (U = 1 eV on V)", "starting_structure": "a measured one from the Crystallography Open Database", "slab": {"atoms": 150, "thickness_A": 23.5, "surface_cell": {"a": 7.21, "b": 9.83, "gamma": 90.0}}}, "ground_state": {"method": "r²SCAN+U", "program": "dft", "energy_above_hull_meV_per_atom": 0, "magnetic_order": "ferromagnetic", "kind_of_order_is_decided_in_this_method": false}, "notes_on_the_results": {"notes": ["As cut, the slab has an electric field inside, from a polar cut or from charge that passes between its sides, and it wasn't relaxed. Another termination of this face needn't have one. Such a field tilts a slab's levels, and makes its energy depend on its thickness. So its figures are unreliable, and none is given as a value.", "The remaining notes are on the crystal's structure and ground state.", "The magnetic order is undecided, since the lowest states are too close to rank with confidence.", "The gap depends on the order: in r²SCAN+U and on the same k-points, another state, with opposed spins and no net moment, has a gap that is 0.09 eV wider."], "on_the_method": {"known_error": "None applies, since it gives no value."}}, "run_times": {"this_property": ["The learned potential PET-OMat, first guess at the structure, which DFT may not use (30 atoms): 11 s on 4 vCPUs (Intel Xeon).", "The learned potential PET-OMat, screening and relaxations of candidate slabs, 6 runs: from 1.9 min (at most 96 atoms, 1 face) to 5.6 min (at most 200 atoms, 6 faces) on 16 vCPUs, summing to 21 min.", "r²SCAN+U relaxation in a fixed cell, 6 runs (spin-polarised): from 55 s (30 atoms, 42 k-points, 6 steps) to 12 min (90 atoms, 18 k-points, cell with vacuum, 8 steps) on 16 vCPUs (AMD EPYC), summing to 38 min.", "r²SCAN+U relaxation in a fixed cell (150 atoms, 18 k-points, spin-polarised, cell with vacuum, 14 steps): 26 min on 32 vCPUs (AMD EPYC).", "r²SCAN+U single point, 16 runs (spin-polarised): from 20 s (30 atoms, 54 k-points) to 19 min (150 atoms, 9 k-points, cell with vacuum) on 16 vCPUs (AMD EPYC), summing to 80 min.", "r²SCAN+U single point, 6 runs (spin-polarised, cell with vacuum): from 11 min (90 atoms, 56 k-points) to 2.0 h (150 atoms, 48 k-points) on 32 vCPUs, summing to 3.4 h.", "r²SCAN+U single point (30 atoms, 36 k-points, spin-polarised): 47 s on 4 vCPUs (AMD EPYC).", "HSE06 single point with band energies (30 atoms, 3×3×3 k-mesh, bands at 4 k-points, spin-polarised): 2.1 min on 16 vCPUs (AMD EPYC).", "r²SCAN+U single point with band energies (30 atoms, 3×3×3 k-mesh, bands at 1 k-point, spin-polarised): 35 s on 4 vCPUs (AMD EPYC).", "HSE06 single point (90 atoms, 6 k-points, spin-polarised, cell with vacuum): 6.2 h on 32 vCPUs (AMD EPYC).", "Together these used 360 vCPU-hours.", "These runs were for 6 cuts of its faces together."]}}